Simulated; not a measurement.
{"formula": "Ba2TeSe", "space_group": "R-3m", "property": "band gap under pressure", "method": {"name": "r²SCAN+rVV10, from cells of slightly less and more volume with the shape and atoms relaxed, at 0 K", "program": "dft", "known_error": "In our tests of r²SCAN on nine mostly stiff crystals without moments, the gap's dE/d ln V was on average 1.0 eV from the measured one and its dE/dP 7 meV per GPa, though a soft crystal's error per GPa can be many times that."}, "notes": ["The slopes leave out spin–orbit coupling, which can change them.", "The remaining notes are on the crystal's structure and ground state.", "The gap in r²SCAN+rVV10 is typically 20 to 30% too narrow, by our tests.", "With spin–orbit coupling a gap in r²SCAN+rVV10 is usually too narrow, so it needn't be nearer the real one than the gap without."], "structure": {"cell": {"a": 4.81, "c": 23.646}, "sites": [["Ba", "6c", 0, 0, 0.2451], ["Te", "3a", 0, 0, 0], ["Se", "3b", 0, 0, 0.5]], "relaxed_in": "r²SCAN+rVV10", "starting_structure": "a calculated one from the Alexandria database"}, "values": {"gap_slope_with_pressure_meV_per_GPa": -53.7, "gap_slope_with_log_volume_eV": 1.94, "least_direct_gap_slope_with_log_volume_eV": 2.03, "hydrostatic_bulk_modulus_GPa": 36.1}, "ground_state": {"method": "r²SCAN+rVV10", "program": "dft", "energy_above_hull_meV_per_atom": 12, "band_gap_eV": 1.96, "band_gap_with_spin_orbit_eV": 1.73, "magnetic_order": "none"}, "notes_on_the_results": {"notes": ["With 2% less and more volume (steps of 0.02 in ln V), and the shape and atoms relaxed, the pressure changes by +0.75 and −0.69 GPa, which is a bulk modulus of 36.1 GPa. Each 1% of volume changes a by 0.34% and c by 0.33%.", "The r²SCAN+rVV10 gap changes by −39 meV when squeezed and by +38 meV when stretched, so dE/d ln V is 1.94 eV and dE/dP is −53.7 meV per GPa.", "The least direct gap changes by −42 meV when squeezed and by +40 meV when stretched, so its dE/d ln V is 2.03 eV and its dE/dP is −56.1 meV per GPa."]}, "run_times": {"this_property": ["r²SCAN+rVV10 relaxation in a fixed cell, 5 runs (4 atoms, 256 k-points): from 11 s (1 step) to 16 s (3 steps) on 4 vCPUs (AMD EPYC), summing to 68 s.", "r²SCAN+rVV10 single point with band energies, 3 runs (4 atoms, 64 k-points, bands at 26 k-points): 7 to 9 s each on 4 vCPUs (AMD EPYC), summing to 25 s.", "Together these used 6.2 vCPU-minutes."]}}